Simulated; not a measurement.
{"formula": "Cu2ZnSiTeS3", "space_group": "Cm", "property": "surface energy and band edges", "of": {"face": "(0 1 0)", "termination": "S, with Cu at 0.10 Å beneath it as cut"}, "method": {"name": "r²SCAN on a slab, with HSE06 for the band edges that are marked so", "program": "dft", "known_error": "In our tests on ten faces, ionisation energies were on average 0.4 eV off in HSE06 and 0.8 in r²SCAN, and up to 1.1 and 1.7 too low (MgO), and seven faces' affinities 0.3 and 0.4 eV off on average, and up to 0.9 and 1.2; the surface energy is untested."}, "notes": ["The cut breaks 4.8 Cu–S (2.30 Å), 4.8 Cu–Te (2.56 Å) and 4.8 Zn–S (2.40 Å) bonds per nm², for the two new faces together.", "The slab is bare and stoichiometric. A learned potential (PET-OMat) chose its cut and starting positions, from which r²SCAN relaxed it, with its middle held. A reconstruction may have been missed.", "The values leave out spin–orbit coupling.", "The remaining notes are on the crystal's structure and ground state.", "r²SCAN puts Cu's and Ag's filled d levels too high, so such a compound's gap is typically 0.6 to 1.1 eV too narrow, and can close."], "values": {"surface_energy_J_per_m2": 0.47, "ionisation_energy_eV": 5.36, "electron_affinity_eV": 4.19, "ionisation_energy_hse06_eV": 5.89, "electron_affinity_hse06_eV": 4.04, "gap_at_face_eV": 1.17, "tensile_surface_stress_averaged_over_directions_N_per_m": 0.2, "outer_atoms_move_out_from_slab_middle_A": {"S": 0.08}}, "structure": {"cell": {"a": 7.723, "b": 7.565, "c": 6.612, "beta": 124.77}, "sites": [["Cu", "4b", 0, 0.2187, 0], ["Zn", "2a", 0.4912, 0, 0.46], ["Si", "2a", 0.9632, 0, 0.4617], ["Te", "2a", 0.3554, 0, 0.7403], ["S", "2a", 0.8618, 0, 0.7052], ["S", "4b", 0.3581, 0.2681, 0.2246]], "relaxed_in": "r²SCAN", "starting_structure": "a calculated one from the Open Quantum Materials Database", "slab": {"atoms": 40, "thickness_A": 18.9, "surface_cell": {"a": 6.61, "b": 6.72, "gamma": 109.2}}}, "ground_state": {"method": "r²SCAN", "program": "dft", "energy_above_hull_meV_per_atom": 50, "magnetic_order": "none"}, "run_times": {"this_property": ["The learned potential PET-OMat, first guess at the structure, which DFT may not use (8 atoms): 8 s on 4 vCPUs (AMD EPYC).", "The learned potential PET-OMat, screening and relaxations of candidate slabs, 4 runs (at most 128 atoms): from 43 s (1 face) to 4.5 min (13 faces) on 16 vCPUs, summing to 8.1 min.", "r²SCAN single point, 13 runs: from 11 s (48 atoms, 4 k-points, cell with vacuum) to 9.8 min (80 atoms, 54 k-points, cell with vacuum) on 16 vCPUs, summing to 31 min.", "r²SCAN single point, 7 runs: from 6 s (8 atoms, 80 k-points) to 1.8 min (48 atoms, 8 k-points, cell with vacuum) on 4 vCPUs, summing to 5.3 min.", "r²SCAN relaxation in a fixed cell, 5 runs (cell with vacuum, 6 steps): from 42 s (48 atoms, 6 k-points) to 2.2 min (80 atoms, 6 k-points) on 16 vCPUs (Intel Xeon), summing to 6.8 min.", "r²SCAN relaxation in a fixed cell (24 atoms, 9 k-points, cell with vacuum, 5 steps): 37 s on 4 vCPUs (AMD EPYC 9R45).", "r²SCAN single point with band energies, 3 runs (cell with vacuum): from 73 s (40 atoms, 12 k-points, bands at 20 k-points) to 5.4 min (80 atoms, 8 k-points, bands at 17 k-points) on 16 vCPUs (Intel Xeon), summing to 10 min.", "r²SCAN single point with band energies, 2 runs (8 atoms, bands at 1 k-point): 17 s (45 k-points) and 25 s (100 k-points) on 4 vCPUs (Intel Xeon).", "HSE06 single point with band energies (8 atoms, 100 k-points, bands at 3 k-points): 32 s on 16 vCPUs (AMD EPYC).", "HSE06 single point, 3 runs (4 k-points, cell with vacuum): from 36 s (24 atoms) to 77 s (48 atoms) on 16 vCPUs, summing to 2.8 min.", "Together these used 16 vCPU-hours.", "These runs were for 4 cuts of its faces together."]}}